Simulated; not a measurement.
{"formula": "Rb2Au2NpTe4", "space_group": "C2/m", "property": "orbital make-up of the electronic states", "method": {"name": "r²SCAN+rVV10, with Löwdin's projections of the states", "program": "our DFT code", "known_error": "In our tests on 61 crystals, our DFT code and VASP agreed within 0.05 eV on a centre and 1 point on a share nine times in ten, but another choice of orbitals often changes a share by 10 to 60% of itself, and typically moves a centre by 0.1 eV, or by 0.3 for an early metal's d and 0.7 for a metal's p."}, "notes": ["Our DFT code projects the states on free atoms' orbitals, made orthogonal by Löwdin's method, and our own script averages over energy, so counts and shares are approximate.", "A shell's centre is the mean energy of the middle 80% of its filled states, over all its element's atoms, and its marks are the means around their 10% and 90% points. Its count includes its share of the bonds, so a formally empty shell has one too.", "Energies are from the Fermi level, and states are counted down to −12 eV, or −17 for Rb 4p, Np 6d, Te 5s and Te 5p. A shell may have gaps between its marks, so its centre is a mean and needn't be a level. Weight in a distant band can pull a mark far out, and the centre too.", "In reality the 5f states of Np are much changed by spin–orbit coupling and by correlation, which are left out, so their figures are only a rough guide.", "Densities of states are of both spins, and are converged to about 5%, except beside narrow peaks and in dips. Those at the Fermi level are averaged over about 0.1 eV, so beside a steep edge they take in its tail.", "The empty d shell of Rb isn't projected on, though those of Ca, Sr and Ba are. So the other atoms' figures take in part of that weight, and can read up to about a fifth higher than they would beside one of those three.", "The rest of the states lies in shells that aren't named, such as most elements' outer s, or in no orbital, as between the atoms. Most metals' empty p shells aren't projected on, so their neighbours' counts and shares take in part of that weight.", "The d shell of Np is wide enough to take in part of the neighbours' states, so its weight in the filled states and at the Fermi level can be too high.", "These states are calculated without spin–orbit coupling, which would split Au 5d, Rb 4p and Te 5p.", "The remaining notes are on the crystal's structure and ground state.", "A partly filled 5f shell has several states in r²SCAN, and a calculation can end in one that is up to 0.1 eV per atom above the lowest, with another gap and another ranking of the magnetic orders. In our tests, r²SCAN's volumes for metals with moments on uranium, plutonium or americium ran from 6% too small to 15% too large.", "The ground state's moments on neptunium are the spins alone, without the orbital moments that spin–orbit coupling brings. The real moments on neptunium, and their order, may be quite different, and in many such metals they vanish.", "DFT can miss strong correlation in the 5f bands of neptunium, so the real states at the Fermi level may be quite different.", "r²SCAN+rVV10 can give a metal moments that are too large, or that the real one lacks, and can choose the wrong order."], "caution": "The crystal's structure or ground state is in some doubt; see the notes after the results.", "structure": {"cell": {"a": 17.853, "b": 4.566, "c": 7.998, "beta": 110.96}, "sites": [["Rb", "4i", 0.1444, 0, 0.5989], ["Au", "4i", 0.3693, 0, 0.787], ["Np", "2a", 0, 0, 0], ["Te", "4i", 0.1935, 0, 0.1441], ["Te", "4i", 0.4861, 0, 0.2526]], "relaxed_in": "r²SCAN+rVV10", "starting_structure": "a calculated one from the Alexandria database"}, "values": {"filled_shells": {"Rb 4p": {"electrons_per_atom": 6.0, "centre_eV": -11.37, "lower_mark_eV": -11.6, "upper_mark_eV": -10.9}, "Au 5d": {"electrons_per_atom": 9.7, "centre_eV": -4.14, "lower_mark_eV": -5.1, "upper_mark_eV": -2.2}, "Np 6d": {"electrons_per_atom": 2.4, "centre_eV": null, "lower_mark_eV": null, "upper_mark_eV": -0.9}, "Np 5f": {"electrons_per_atom": 4.1, "centre_eV": -1.13, "lower_mark_eV": -2.0, "upper_mark_eV": -0.4}, "Te 5s": {"electrons_per_atom": 1.8, "centre_eV": -10.92, "lower_mark_eV": -11.7, "upper_mark_eV": -7.7}, "Te 5p": {"electrons_per_atom": 4.6, "centre_eV": -2.23, "lower_mark_eV": -4.8, "upper_mark_eV": -0.7}}, "states_at_the_fermi_level_per_eV_per_atom": 0.31, "mean_states_per_eV_per_atom_in_ranges_from_the_fermi_level": {"−1.5 to 0 eV": 0.86, "−0.3 to 0 eV": 0.33, "0 to 0.3 eV": 0.23, "0 to 1.5 eV": 0.3}, "shares_at_the_fermi_level_percent": {"Te 5p": 56, "Np 5f": 25, "Au 5d": 9, "Np 6d": 4, "Te 5s": 1, "the rest": 5}, "states_at_the_fermi_level_per_eV_per_atom_of_its_element": {"Au 5d": 0.12, "Np 6d": 0.11, "Np 5f": 0.7, "Te 5s": 0.005, "Te 5p": 0.38}}, "ground_state": {"method": "r²SCAN+rVV10", "program": "our DFT code", "energy_above_hull_meV_per_atom": 45, "magnetic_order": "antiferromagnetic", "kind_of_order_is_decided_in_this_method": false}, "notes_on_the_results": {"notes": ["Part of Np 6d lies far down, among the s bands, which pull its lower mark down to −10.2 eV, and can pull its centre too, which comes out at −3.38 eV, so neither is given as a value.", "Within 1.5 eV of the Fermi level the density of states, per eV and atom and averaged over about 0.1 eV, is highest (1.30) at −1.15 eV. It stays above half of that from −2.58 to −0.53 eV, which reaches beyond those 1.5 eV. Within 1.5 eV of the Fermi level it is lowest (0.014) at +1.25 eV.", "The remaining notes are on the crystal's structure and ground state.", "The magnetic order is undecided, since the lowest states are too close to rank with confidence.", "An earlier run with moments ended about 15 meV per atom below the ground state that is given, in a state of the electrons that the final runs didn't find again. So the crystal's energy is probably too high by about that, and the differences between its magnetic orders are in doubt."]}, "run_times": {"this_property": ["Our DFT code, r²SCAN+rVV10 single point with density of states (18 atoms, 8×8×8 k-mesh, 15×15×15 k-mesh for the density of states, spin-polarised): 70 min on 16 vCPUs (Intel Xeon)."]}}